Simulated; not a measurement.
{"formula": "Zr5Bi2", "space_group": "C2/c", "property": "Bader charges", "method": {"name": "r²SCAN, with Bader's analysis of the density", "program": "our DFT code", "known_error": "In our tests on over 100 crystals, our DFT code's and VASP's mean charges of an element differed by 0.01 e in the median, and by about 0.3 e at most, in perchlorates, where our DFT code's match a calculation with all the electrons."}, "notes": ["Sites are numbered by element in the order of the structure's list, and are given only where an element's atoms differ by 0.05 e or more.", "A Bader charge is not an oxidation state: in a salt it's usually smaller, and in an alloy it also counts how the atoms share the space.", "Our own script averages the atoms' charges, and gives any maximum of the density on a bond between two like atoms of a non-metal or metalloid to those atoms.", "Electrons between the atoms, as in an electride, count as an atom's unless the density has a maximum there.", "The values leave out spin–orbit coupling."], "structure": {"cell": {"a": 15.969, "b": 5.67, "c": 7.283, "beta": 91.81}, "sites": [["Zr", "4e", 0, 0.1474, 0.25], ["Zr", "8f", 0.0725, 0.3748, 0.6079], ["Zr", "8f", 0.2127, 0.3696, 0.3219], ["Bi", "8f", 0.1397, 0.1314, 0.962]], "relaxed_in": "r²SCAN", "starting_structure": "a calculated one from the Alexandria database"}, "values": {"mean_charges_e": {"Zr": 0.53, "Bi": -1.32}, "charges_of_unlike_sites_e": {"Zr1": 0.5, "Zr2": 0.49, "Zr3": 0.58}, "mean_basin_volumes_Å3": {"Zr": 20.4, "Bi": 31.3}}, "ground_state": {"method": "r²SCAN", "program": "our DFT code", "energy_above_hull_meV_per_atom": 93, "magnetic_order": "none"}, "run_times": {"this_property": ["Our DFT code, r²SCAN single point with Bader charges (14 atoms, 288 k-points): 29 s on 16 vCPUs (Intel Xeon)."]}}